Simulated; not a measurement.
{"film": "amorphous In–Ga–Zn oxide (In:Ga:Zn = 1:2:1)", "defect": "an oxygen vacancy", "series": "Oxygen vacancies in amorphous In–Ga–Zn oxide (In:Ga:Zn = 1:2:1), from site to site", "method": "Plane-wave PAW DFT in our DFT code, at the one k-point (¼, ¼, ¼) and at the film's own fixed lattice. r²SCAN found the structures, with the middle of a smooth cutoff at 330 eV in the searches and then at 540 eV. HSE06, DD-PBE0 and HISS are single points at those structures, at 510 eV. DD-PBE0 has 1/ε∞ = 0.287 of exact exchange, by the film's calculated ε∞, and HISS is a double range-separated hybrid. An even number of electrons was relaxed without spin, and then tested for a lower magnetic state in r²SCAN, but in the hybrids only at saddles with a narrow gap. \"HSE06, relaxed\" is no single point, but has each structure converged again in HSE06. At each charge DFT relaxed starting structures about the site, and for a full shell that stayed there a learned potential proposed more. The lowest form at the site was taken, which needn't be the lowest in the cell. Where hops were searched, it then settled, step by step, into any lower minimum that it reaches with its electrons kept, either over less than 0.2 eV or, if that minimum is no hop away, by a way no higher than its lowest hop. Values are for the settled form unless they say otherwise. A vacancy lies at that O site of the perfect film which is left over when all O are matched to those by the least movement, so it can move while trapped electrons stay on some of the same metals. An ionised one often settles at another site, and its main level then includes that move. Annealing, which wasn't done, would let an ionised one find lower sites and the glass close up further about it, and so raise its levels. A formation energy has the Fermi level at the conduction edge, counts O from ½O₂ and H from ½H₂ at rest, and has Kumagai and Oba's correction for a charge's images. A level (q/q′) is the Fermi level at which those charges tie. Levels are counted from the same method's conduction edge in the perfect cell, with its atoms at rest, so a negative one is in the gap and a positive one in the band. That edge is at Γ, from a 2×2×2 mesh. Electrons that spread over more than a quarter of the atoms are the band's, and give no value. Atoms' shares and charges, lengths and harmonic wavenumbers are r²SCAN's. A free energy adds the ideal gas and three modes for each atom that comes or goes, and no other change in the film's vibrations or edges. To see whether the glass itself had relaxed, each full shell's form was undone, with any missing O put back in the best of up to 25 holes. A form one hop away wasn't, and may include such a gain. It's the end of one of the lowest few hops, and others may end lower. In, Ga and Zn count as bonded to O within 2.65, 2.35 and 2.5 Å, and to H within 2.45, 2.2 and 2.25. A bond to O is broken or made if it passes that by 0.15 Å on both sides. Coordinates are in Å from the O, the vacant site, the H or the middle of two H.", "film's_making": "The film is modelled by 8 cubic, periodic and stoichiometric cells of 171 atoms, with no surface and no hydrogen of their own. A learned potential cooled each from a melt, at 10 K/ps from 1,900 to 700 K, at no pressure. r²SCAN relaxed the cells to zero pressure, though a cube keeps a shear stress of about 1 GPa, and aged them: it put a vacancy (neutral, and +2) or a proton at each O, or a hydride beside each metal atom, relaxed, undid that and relaxed again, and kept any form that was over 0.04 eV lower with no O–O or metal–metal bond. A wider search can still find lower ones. A sputtered or ALD film isn't made so, and its structure may differ.", "known_errors": "At 34 sites r²SCAN's search was repeated with twice the effort and another seed. Of their 60 forms, 49 kept their energy within 0.05 eV. Seven came out lower, by up to 0.4 eV (about 30% of r²SCAN's gap), and four higher, by up to 0.75. Forms in five compositions were relaxed again in cells eight times as large, in r²SCAN at the lower cutoff and with no new search. Some bare vacancies then gave their electrons to the band, and fell by 0.4 to 1.5 eV (30% of r²SCAN's gap or more), so the small cell can hold forms that a film wouldn't. They were all three neutral ones whose filled level lay within 0.3 eV of the conduction edge, three of 13 from there to 0.7, and seven of nine at +1 within 0.6, but none of 13 deeper forms. With electrons kept at the defect, 39 levels moved by 0.05 eV (root mean square; 4% of that gap), and 81 formation energies by 0.06, but 20 others, in which more than five atoms move over 0.5 Å, by 0.18 (15%). At the same structures, 16 r²SCAN levels differed in VASP by 0.04 eV, and 40 formation energies by 0.07 (root mean squares; 3 and 5% of the gap). From each method's conduction edge, 29 levels lay on average 0.57 eV higher in r²SCAN than in the RPA with G₀W₀'s edge, and 0.40 higher in HSE06 (19 and 14% of G₀W₀'s gap). DD-PBE0's and HISS's differed from the RPA's by 2 and 5% of it (root mean squares), though their gaps are 17% wider. Where the ionised vacancy barely stays at its site, how far it settles depends on the search. ", "lab_check": "We found no measured thermodynamic level or formation energy of this defect in an amorphous film, so those and their trends with composition are unchecked. In crystalline ZnO, each method makes the vacancy deep, with no stable +1 charge, as is observed. Its filled level's depth there was 32% (1.0 eV) less than its absorption peak's energy in HSE06, which misses our bar of 0.8 eV, and 9 to 11% less in DD-PBE0 and HISS. With no bar set, 53 neutral vacancies' filled levels in amorphous InGaZnO₄ were compared with the mean optical depths of states in two sorts of transistor, which were put down to vacancies only by comparison with DFT. On average HSE06's were 17 and 31% too shallow, DD-PBE0's 36 and 13% too deep, and HISS's within 15%. HSE06's gap of amorphous InGaZnO₄ is 21% under measured ones, and DD-PBE0's and HISS's are 8 to 9% over.", "cell": {"atoms": "In18 Ga36 Zn18 O99", "side_Å": 12.93, "film's_density_g/cm³": 5.66}, "site": "cell 8, site 122 (InGa2), an O that was chosen at random, apart from its cell's others", "that_O_in_the_perfect_film": {"its_metals_(and_how_many_O_each_has)": "Ga at 1.83 Å (5 O), Ga at 1.89 Å (5 O), In at 2.24 Å (6 O)", "Bader_charge_e": -1.32, "electron's_potential_energy_over_the_mean_at_O_eV": 0.09, "atoms_within_3.5_Å_xyz": "O 0.00 0.00 0.00; Ga 1.51 0.85 -0.58; Ga -0.76 -1.70 -0.33; In -0.74 1.71 1.25; O 1.38 2.17 1.20; O -2.45 0.54 1.58; O 2.01 -0.20 -2.18; O 1.00 2.40 -1.49; O -2.64 -1.32 -0.59; O -1.92 2.23 -0.92; O 0.53 -3.05 -0.01; O -0.06 0.79 3.01; O -1.35 -2.41 1.50; O -0.94 -1.99 -2.26; In -3.30 0.65 -0.27; Ga -0.61 2.49 -2.36"}, "cell's_gap_eV": {"r²SCAN": 1.71, "HSE06": 2.87, "DD-PBE0": 3.94, "HISS": 3.82, "HSE06, relaxed": 2.92}, "calculated_static_permittivity_in_the_correction": 12.2, "charges": [{"charge": "+2", "starting_structures": "29, of which 2 went to another place or bonding", "film's_change": {"furthest_move": "O by 1.37 Å", "move_over_0.5_Å": "2 O, 1 In and 1 Zn", "bonds_broken": "2 In–O and 1 Zn–O", "bonds_made": "1 In–O and 1 Zn–O"}, "atoms_within_3.5_Å_xyz": "O -1.61 -0.55 -1.04; Ga 1.60 1.29 -0.50; Ga -0.88 -2.12 -0.49; O 1.23 2.08 1.16; O 1.85 -0.02 -1.96; O -2.37 0.38 1.51; O 0.64 -2.95 0.10; O 0.95 2.64 -1.51; In -3.15 0.71 -0.33; O -0.15 0.81 3.16; O -1.58 -2.60 1.27; O -2.08 2.36 -1.17; In -1.50 2.10 2.27", "formation_energy_eV": {"r²SCAN": 4.28, "HSE06": 4.54, "DD-PBE0": 5.5, "HISS": 5.63}, "of_which_the_images'_correction_in_r²SCAN_eV": 0.43, "a_lower_form_one_hop_away": {"hop": "the vacancy moves", "barrier_in_r²SCAN_eV": 0.29, "formation_energy_eV": {"r²SCAN": 2.55, "HSE06": 2.81, "DD-PBE0": 3.76, "HISS": 3.81, "HSE06, relaxed": 2.87}}}, {"charge": "+1", "starting_structures": "9, of which 1 gave electrons to the conduction band", "trapped_electrons": {"of_the_highest_filled_level": "Ga with 3 O has 46% (and gains 0.60 e)"}, "film's_change": {"furthest_move": "O by 1.29 Å", "move_over_0.5_Å": "4 O, 1 In, 2 Zn and 1 Ga", "bonds_broken": "1 In–O, 1 Ga–O and 2 Zn–O", "bonds_made": "1 In–O and 2 Zn–O"}, "trapped_electrons'_Kohn–Sham_level_eV": {"r²SCAN": -0.7, "HSE06": -1.24, "DD-PBE0": -2.19, "HISS": -1.84, "HSE06, relaxed": -1.25}, "formation_energy_eV": {"r²SCAN": 4.24, "HSE06": 4.34, "DD-PBE0": 4.83, "HISS": 4.99, "HSE06, relaxed": 4.36}, "of_which_the_images'_correction_in_r²SCAN_eV": 0.11}, {"charge": "0", "starting_structures": "26, of which 1 gave electrons to the conduction band", "trapped_electrons": {"of_the_highest_filled_level": "Ga with 3 O has 19% (and gains 0.68 e), Ga with 3 O has 16% (and gains 0.59 e)", "closest_of_those_metals": "Ga–Ga at 2.57 Å, against 3.43 in the perfect film"}, "film's_change": {"furthest_move": "In by 1.22 Å", "move_over_0.5_Å": "2 In, 1 Ga, 7 O and 1 Zn", "bonds_broken": "3 In–O, 3 Ga–O and 4 Zn–O", "bonds_made": "2 In–O and 2 Zn–O"}, "atoms_within_3.5_Å_xyz": "Ga -0.12 -1.19 -0.79; Ga 1.21 0.93 -0.23; O -2.01 -0.94 -0.71; O 1.09 2.13 1.34; O 0.54 -2.84 -0.05; O 0.91 2.37 -1.40; O -2.39 0.47 1.60; O -0.66 -1.89 -2.50; In -3.20 0.68 -0.26; O -2.09 2.27 -1.15; O 3.13 0.99 -0.47; O 2.08 -0.71 -2.49; In -1.33 2.11 2.26; O -0.18 0.78 3.31; Ga -0.61 2.45 -2.40", "trapped_electrons'_Kohn–Sham_level_eV": {"r²SCAN": -1.48, "HSE06": -2.24, "DD-PBE0": -3.22, "HISS": -2.93, "HSE06, relaxed": -2.23}, "formation_energy_eV": {"r²SCAN": 3.9, "HSE06": 3.71, "DD-PBE0": 3.78, "HISS": 4.03, "HSE06, relaxed": 3.69}}], "level_(+2/0)_from_the_conduction_edge_eV": {"r²SCAN": -0.19, "HSE06": -0.41, "DD-PBE0": -0.86, "HISS": -0.8}, "that_level_with_the_lower_forms_one_hop_away_eV": {"r²SCAN": 0.68, "HSE06": 0.45, "DD-PBE0": 0.01, "HISS": 0.11, "HSE06, relaxed": 0.41}, "stable_charge_at_the_conduction_edge,_before_any_hop": {"r²SCAN": "0", "HSE06": "0", "DD-PBE0": "0", "HISS": "0"}, "those_methods_agree_on_it": true, "levels_with_every_charge_at_the_chosen_site_eV": {"(+2/+1)": {"r²SCAN": -0.04, "HSE06": -0.2, "DD-PBE0": -0.66, "HISS": -0.64}, "(+1/0)": {"r²SCAN": -0.34, "HSE06": -0.62, "DD-PBE0": -1.05, "HISS": -0.96, "HSE06, relaxed": -0.66}}, "correlation_energy_U_there,_the_second_electron's_level_less_the_first's_eV": {"r²SCAN": -0.3, "HSE06": -0.42, "DD-PBE0": -0.39, "HISS": -0.32}, "notes": ["At charge +2, relaxing in HSE06 led to another structure, with a move of 0.5 Å, so that has no value.", "At charge +2, the film doesn't go back once the defect is undone, but in r²SCAN stays 0.10 eV over where it began.", "At charge 0, the film doesn't go back once the defect is undone, but in r²SCAN stays 0.19 eV over where it began.", "In r²SCAN, HSE06, DD-PBE0 and HISS, the other charge is the stable one after that hop."], "note_on_the_runs": "A run of rough relaxations has up to four, with the time of all and the steps of the longest.", "run_times": ["rough r²SCAN relaxations of a search, in our DFT code, 40 runs (170 to 171 atoms): 32 to 727 s each on 8 vCPUs (AMD EPYC).", "relaxations with a learned potential, and not DFT, 2 runs (170 atoms): 7 s each on one shared H100.", "r²SCAN relaxation and single point, in our DFT code, 6 runs (170 to 171 atoms): 171 to 497 s each on 8 vCPUs (AMD EPYC).", "single points in HSE06, DD-PBE0, HISS, with the search for lower states, in our DFT code, 4 runs (170 to 171 atoms): 40 to 91 s each on one H200.", "HSE06 relaxation and single point, in our DFT code, 4 runs (170 to 171 atoms): 21 to 38 s each on one H200.", "rough r²SCAN relaxations of a search, in our DFT code, 6 runs (170 atoms): 277 to 810 s each on 4 vCPUs (AMD EPYC, Intel Xeon).", "the molecule O₂ in each method, in our DFT code (2 atoms): 88 s on one H200.", "r²SCAN force constants by finite differences, in our DFT code (171 atoms): 204 s on 8 vCPUs (AMD EPYC).", "single points in r²SCAN, HSE06, DD-PBE0, HISS, with the search for lower states, in our DFT code (171 atoms): 123 s on one H200.", "single points in HSE06, with the search for lower states, in our DFT code (171 atoms): 39 s on one H200."]}